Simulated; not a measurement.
{"formula": "Ac4PdO7", "space_group": "C2/m", "property": "electric field gradients and quadrupole couplings", "method": {"name": "r²SCAN", "program": "dft", "known_error": "In our tests on 74 crystals, 83 quadrupole couplings of various elements lay typically 10% from the measured ones, and within 25% four times in five, though small ones can be far off."}, "notes": ["The gradients are for atoms at rest. Vzz is the tensor's principal value of largest size. A coupling is the size of eQVzz/h, for the isotope's tabulated quadrupole moment Q (Stone, IAEA, INDC(NDS)-0833, 2021). A site's number counts its element's sites in the structure's order.", "We haven't compared a gradient at Ac1 and Ac2 with measurement, so the known error doesn't cover it.", "The values leave out spin–orbit coupling."], "caution": "Some of these results are doubtful; see the notes after them.", "structure": {"cell": {"a": 13.926, "b": 4.163, "c": 9.623, "beta": 132.91}, "sites": [["Pd", "2a", 0, 0, 0], ["Ac", "4i", 0.2539, 0, 0.8454], ["Ac", "4i", 0.4173, 0, 0.6183], ["O", "2b", 0, 0.5, 0], ["O", "4i", 0.0855, 0, 0.8924], ["O", "4i", 0.2049, 0, 0.556], ["O", "4i", 0.3683, 0, 0.3036]], "relaxed_in": "r²SCAN", "starting_structure": "a calculated one from the Alexandria database"}, "values": {"sites": {"Pd": {"Vzz_1e21_V_per_m2": null}, "Ac1": {"Vzz_1e21_V_per_m2": 23.3, "asymmetry": 0.76}, "Ac2": {"Vzz_1e21_V_per_m2": -23.5, "asymmetry": 0.89}, "O1": {"Vzz_1e21_V_per_m2": 15.4, "asymmetry": 0.17, "Vzz_axis": "along b (towards a neighbouring Pd)", "isotope": "17O", "quadrupole_coupling_size_MHz": 9.53, "highest_NQR_line_MHz": 2.84}, "O2": {"Vzz_1e21_V_per_m2": 9.75, "asymmetry": 0.06, "Vzz_axis": "towards a neighbouring Pd", "isotope": "17O", "quadrupole_coupling_size_MHz": 6.04, "highest_NQR_line_MHz": 1.81}, "O3": {"Vzz_1e21_V_per_m2": 1.07, "asymmetry": 0.16, "Vzz_axis": "at 73° to its shortest bond (to Ac)", "isotope": "17O", "quadrupole_coupling_size_MHz": 0.66, "highest_NQR_line_MHz": 0.197}, "O4": {"Vzz_1e21_V_per_m2": 1.5, "asymmetry": 0.04, "Vzz_axis": "towards a neighbouring Ac", "isotope": "17O", "quadrupole_coupling_size_MHz": 0.929, "highest_NQR_line_MHz": 0.279}}}, "ground_state": {"method": "r²SCAN", "program": "dft", "energy_above_hull_meV_per_atom": 0, "magnetic_order": "none"}, "notes_on_the_results": {"notes": ["In 10²¹ V/m², Vzz comes out as −9.2 (asymmetry 0.96) at Pd. That isn't given as a value, since it's what is left of large parts that cancel, on which our codes have disagreed.", "By Löwdin's projections, O1's p orbital along the axis of Vzz holds 1.42 electrons, and the two across it 1.74 each on average; O2's p orbital along the axis of Vzz holds 1.48 electrons, and the two across it 1.70 each on average; O4's p orbital along the axis of Vzz holds 1.60 electrons, and the two across it 1.62 each on average. These counts move charge from anions to cations, so they compare only between sites with like neighbours, and to about 0.03 electron. In our tests such counts followed large changes of a gradient, but not always those of about 10%.", "Where the asymmetry is near 1, Vzz's sign and axis say little.", "The remaining notes are on the crystal's structure and ground state.", "In our tests on compounds of Rh, Ir, Pd, Pt or Au with oxygen or a halogen, so narrow a gap in r²SCAN was typically 45 to 65% narrower than HSE06's, which may itself be too wide."]}, "run_times": {"this_property": ["r²SCAN single point with electric field gradients (12 atoms, 192 k-points): 54 s on 4 vCPUs (Intel Xeon).", "r²SCAN single point (12 atoms, 192 k-points): 78 s on 4 vCPUs (Intel Xeon).", "Together these used 8.8 vCPU-minutes."]}}